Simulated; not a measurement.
{"formula": "Fe6NiPt12", "space_group": "R-3", "property": "relaxed structure and formation energy", "method": {"name": "r²SCAN", "program": "our DFT code", "known_error": "On magnetic metals in our tests, it missed measured formation enthalpies by 0.08 eV per atom and volumes by 2% on average. Its competing phases and elements may have used any of our builds. Put on one zero, their energies agreed within 0.13 meV per atom in nine of ten, but about one magnetic run in fifty ended in another state."}, "notes": ["A learned potential took the relaxation's first steps, and DFT finished it. No distortion of lower symmetry was looked for, except any that an order of spins or orbitals brings, so the crystal may be unstable against one.", "The values with spin–orbit coupling rest on a further run, with no atom moved and the spins started along c. All the others leave it out. In our tests on six compounds, our DFT code and VASP differed by 0.01 eV per atom on average in the coupling's effect on the formation energy.", "The hull is built from a list of measured and predicted phases of these elements, in the same method. Most of those were relaxed by a learned potential and then loosely by DFT, which in a few left the potential's cell as it was.", "In our tests the cohesive energies of 22 transition metals missed by 0.4 eV per atom on average, and a compound carries its elements' errors in proportion.", "The states at the Fermi level are averaged over about 0.1 eV.", "A label such as Pt1 counts that element's sites, in the structure's order.", "The formation energy is relative to ferromagnetic bcc Fe, ferromagnetic fcc Ni and fcc Pt.", "Our list of phases has no other structure of this formula, so none was compared.", "r²SCAN puts the magnetic metals Cr, Fe and Co too low in energy beside many of their compounds, so one that has been made can seem unstable, most of all where that element is among its competing phases. In our tests, the formation energies of CoSb, Co₂P, Zr₂Co, HfCo₂, FeGe, FeSi and Cr₃Si lay about 0.1 to 0.2 eV per atom above measured ones, but those of Pt's alloys with Cr or Fe (CrPt₃, FePt, FePt₃ and Fe₃Pt) lay about as far below.", "r²SCAN can give a metal moments that are too large, or that the real one lacks, and can choose the wrong order."], "structure": {"cell": {"a": 11.858, "c": 6.703}, "sites": [["Fe", "18f", 0.0293, 0.2765, 0.3383], ["Ni", "3a", 0, 0, 0], ["Pt", "18f", 0.0084, 0.14, 0.6641], ["Pt", "18f", 0.0672, 0.5612, 0.6704]], "relaxed_in": "r²SCAN", "before_relaxation": {"source": "a calculated one from the Alexandria database", "space_group": "R-3", "cell": {"a": 11.944, "c": 6.715}, "sites": [["Fe", "18f", 0.0308, 0.2782, 0.3368], ["Ni", "3a", 0, 0, 0], ["Pt", "18f", 0.0108, 0.1407, 0.6647], ["Pt", "18f", 0.0669, 0.5601, 0.6718]]}}, "values": {"formation_energy_eV_per_atom": -0.256, "energy_above_hull_meV_per_atom": 55, "cohesive_energy_eV_per_atom": 5.56, "band_gap_eV": 0.0, "states_at_fermi_level_per_eV_per_atom": 0.78, "unenhanced_sommerfeld_coefficient_mJ_per_K2_per_mol_of_atoms": 1.83, "density_g_per_cm3": 16.69, "volume_Å3_per_atom": 14.32, "magnetic_order": "ferromagnetic", "kind_of_order_is_decided_in_this_method": true, "net_moment_μB_per_formula_unit": 25.14, "formation_energy_with_spin_orbit_eV_per_atom": -0.24, "band_gap_with_spin_orbit_eV": 0.0, "states_at_fermi_level_with_spin_orbit_per_eV_per_atom": 0.74, "dimensions_of_bonding": 3, "is_polar": false, "nearest_neighbours_Å": {"Fe–Pt": 2.63, "Ni–Pt": 2.75}, "neighbours": {"Fe": "9 Pt at 2.63 to 2.77 Å and 3 Fe (2 at 2.72 and 1 at 2.84 Å) [cuboctahedron]", "Ni": "12 Pt (6 at 2.75 and 6 at 2.77 Å) [cuboctahedron]", "Pt1": "4 Fe at 2.63 to 2.77 Å, 7 Pt at 2.68 to 2.83 Å and 1 Ni at 2.77 Å [cuboctahedron]", "Pt2": "5 Fe at 2.66 to 2.77 Å, 6 Pt at 2.68 to 2.83 Å and 1 Ni at 2.75 Å [cuboctahedron]"}, "shortest_distances_of_other_pairs_Å": {"Fe–Ni": 3.86}, "lowest_mixture_of_other_formulas": [{"formula": "FePt3", "space_group": "Pm-3m", "share_of_atoms": 0.526, "formation_energy_eV_per_atom": -0.297, "structure_is_from": "the Materials Project"}, {"formula": "FePt", "space_group": "P4/mmm", "share_of_atoms": 0.263, "formation_energy_eV_per_atom": -0.341, "structure_is_from": "the Materials Project"}, {"formula": "FeNiPt2", "space_group": "P4/mmm", "share_of_atoms": 0.21, "formation_energy_eV_per_atom": -0.305, "structure_is_from": "the Materials Project"}], "energy_above_that_mixture_meV_per_atom": 55}, "run_times": {"relaxation_and_ground_state": ["The learned potential PET-OMat, first guess at the structure, which DFT may not use (19 atoms): 10 s on 4 vCPUs (AMD EPYC).", "Our DFT code, r²SCAN single point, 2 runs (19 atoms): 17 s (135 k-points, light settings) and 46 s (32 k-points, spin-polarised) on 4 vCPUs (Intel Xeon).", "Our DFT code, r²SCAN single point, 16 runs (spin-polarised): from 16 s (19 atoms, 135 k-points, light settings) to 13 min (76 atoms, 64 k-points, light settings) on 16 vCPUs (Intel Xeon), summing to 44 min.", "Our DFT code, r²SCAN relaxation, 4 runs (spin-polarised): from 43 s (19 atoms, 175 k-points, 6 steps) to 6.8 min (38 atoms, 75 k-points, 10 steps) on 16 vCPUs, summing to 12 min.", "Our DFT code, r²SCAN single point with band energies (19 atoms, 392 k-points, bands at 154 k-points, spin-polarised): 2.0 min on 16 vCPUs (Intel Xeon).", "Our DFT code, r²SCAN single point with density of states (19 atoms, 80 k-points, 640-point k-mesh for the density of states, spin-polarised): 43 s on 16 vCPUs (Intel Xeon).", "Our DFT code, r²SCAN+SOC single point with density of states (19 atoms, 80 k-points, 640-point k-mesh for the density of states): 2.4 min on 16 vCPUs (Intel Xeon).", "Together these used 16 vCPU-hours."]}}